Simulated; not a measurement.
{"what": "Modifying a surface, as before an etch: added Cl, on bare Ag(111)", "coverage": "9 Cl atoms in the cell, which is 10.4 per nm², or 3/4 for each (1×1) cell of the unreconstructed face", "series": "The coverage changes, through 1, 3, 4, 6, 9, 12 and 18 in the cell.", "method": "Plane-wave PAW DFT in our DFT code, with a smooth cutoff centred on 570 eV, a shifted 4×4 mesh, a dipole correction, and Gaussian smearing of 0.2 eV, extrapolated to zero. Slabs and gases were relaxed in r²SCAN+rVV10. RPBE and rev-vdW-DF2 are single points on the r²SCAN+rVV10 structures and lattice, and of those only rev-vdW-DF2 has dispersion. The cell keeps the untreated lattice, so a modified layer can be strained. Energies have no zero-point, thermal or spin–orbit terms, and none is a barrier. Each slab's energy had a search for lower electronic states, spin-polarised ones included. Each gas is the lowest of a few shapes, in each functional's own lowest spin, which needn't be the measured ground state.", "starting_surface": "Ag₆₀, over 86.3 Å². The slab was cut from the bulk crystal, with 5 atomic layers. The lowest 2 are held at the bulk's places.", "search": "Basin hopping with short anneals, on the learned potentials PET-MAD-XS and PET-MAD-S (1.6), which have no spin, tried 12,709 structures, with the added atoms on the surface, in its bonds and beneath it. From the lowest, 400 more were tried on another learned potential. The lowest structures on like materials, at a lower coverage (repeated at other sites) and with other added elements were also tried here, first on a learned potential. The surface's own atoms could move, but none was added or lost. A structure didn't count if a molecule had come off, if two like added atoms had bonded, if one lay among the held atoms, or if it stood over 6 Å above the starting top. DFT calculated 20 of them and relaxed 8, with PET-MAD-S choosing the optimiser's steps. DFT ranked them without spin, apart from the few that had a search for lower states. The lowest in this cell needn't be the real surface's form, nor one that it can reach.", "known_errors": "This kind's check against measurements passed for structures, and missed for energies and levels. In r²SCAN+rVV10, 25 bond lengths of adatoms on metals, Si and Ge were off by a mean 1.3% (0.03 Å), and the commonest site was right in all 30 layers, though for I on Ni(100) the lowest structure was a rebuilt one, and not the measured overlayer. It overbound H, O, Cl and I on metals by a mean 12% of the bond to the free atom (0.41 eV in 14 cases, against a mark of 8%), and by 28% in the four with a halogen. On those 14, rev-vdW-DF2 erred by 12% and RPBE by 5%. They take the lowest calculated coverage, which can be below the measured one. In r²SCAN+rVV10, eight changes of a work function, ionisation energy or electron affinity were off by a mean 38% (0.51 eV, against a mark of 25%), and 11 of 12 measured signs were right. The largest error was 87% (2.6 eV), for O on diamond, where the search found a rebuilt layer that the real surface needn't have. Against nine measured enthalpies of reactions among main-group gases, the bare electronic energies were off by a mean 2% (0.16 eV) in r²SCAN+rVV10, 8% in RPBE, 5% in rev-vdW-DF2 and 2% in HSE06. Against four of tungsten's fluorides, which also lack spin–orbit coupling, r²SCAN+rVV10 overbound by a mean 7% (0.9 eV). Removal energies haven't been checked against measurements, and aren't etch rates. They can jump by several eV between coverages, with how well the hole heals. Of about 1,600 whose remaining atoms another calculation also reached, a fifth were over 10% lower with the rest in its lowest known form. RPBE's removal energies can be far below the others'. In one test each on Si, TiN and HfO₂, relaxing the slabs in RPBE at its own volume raised them by 1, 5 and 19% (up to 0.65 eV), which closed under a fifth of that difference. A second search, twice as hard and from another seed, ended over 0.05 eV a cell above or below the first in 3 of 78 plain overlayers, and in 33 of 76 rebuilt layers. Those 33 differed by a median 3% of the mean reaction energy (0.04 eV), and four by over 10%. On the same structures and one k-point, VASP differed from our DFT code by a mean 0.7% in both 173 reaction energies (0.01 eV) and 100 removal energies (0.03 eV). Lower structures can still have been missed. A rebuilt layer's shift of levels depends on the structure that its search ended in, which all the methods share. In 76 such layers a second search moved it by a mean 22% (0.24 eV) in r²SCAN+rVV10, and by up to 2 eV, with a change of sign. It moved 78 plain overlayers' shifts by a mean 4%, and seven of those by 0.05 to 0.5 eV. ", "lowest_structure_in_r²SCAN+rVV10": "Back bonds broken in the cell: 35. Added atoms that lie beneath a neighbour: 7. Atoms other than H, N, O, S and halogens that lie over 1.2 Å from the starting places that they best match: 12 Ag (up to 3.3 Å; 3 lifted by over 1.5 Å, and at most 3.2). With so many moved, another matching of the atoms could give far fewer broken and new bonds. New bonds among the surface's own atoms: 15 Ag–Ag. All the atoms left in one of its planes have slid sideways, and so changed their partners.", "reaction_energies_eV (negative is downhill)": [{"reaction": "1/2 Cl₂(g) → Cl(surface)", "mean_from_the_starting_surface": {"r²SCAN+rVV10": -1.6, "RPBE": -0.94, "rev-vdW-DF2": -1.3}, "methods_on_its_sign": "they agree", "mean_from_6_to_9_in_the_cell": {"r²SCAN+rVV10": -1.13, "RPBE": -0.76, "rev-vdW-DF2": -0.91}}, {"reaction": "Cl(g) → Cl(surface)", "mean_from_the_starting_surface": {"r²SCAN+rVV10": -2.91, "RPBE": -2.23, "rev-vdW-DF2": -2.72}, "methods_on_its_sign": "they agree"}, {"reaction": "HCl(g) → Cl(surface) + 1/2 H₂(g)", "mean_from_the_starting_surface": {"r²SCAN+rVV10": -0.64, "RPBE": -0.03, "rev-vdW-DF2": -0.44}, "methods_on_its_sign": "too near zero to tell"}], "taking_off_an_atom": {"about": "The energy to take one atom of the surface into the gas, alone or with ligands from within 5 Å. PET-MAD-S ranked up to 12 unlike atoms that have enough within that reach, mostly with only their own and the nearest others, and DFT relaxed what the easiest of those left behind. That had no further search, so each value is an upper bound on its reaction's energy in this cell. A lone atom was taken from a modified site. Bonds and moves are net changes, since a like atom can drop into the hole. Only these products were tried.", "from_this_surface": [{"leaves_as": "Ag(g)", "its_unpaired_electrons_in_r²SCAN+rVV10": 1, "energy_eV": {"r²SCAN+rVV10": 3.31, "RPBE": 2.08, "rev-vdW-DF2": 2.9}, "methods_on_the_sign": "they agree", "bonds_cut": {"Ag–Ag": 7, "Ag–Cl": 3}, "net_bonds_gained_by_the_rest": {"Ag–Cl": 1}, "atoms_tried": 12, "largest_move_of_the_rest_Å": 1.07}, {"leaves_as": "AgCl(g)", "its_unpaired_electrons_in_r²SCAN+rVV10": 0, "energy_eV": {"r²SCAN+rVV10": 2.4, "RPBE": 0.55, "rev-vdW-DF2": 1.89}, "methods_on_the_sign": "they agree", "bonds_cut": {"Ag–Ag": 1, "Ag–Cl": 6}, "net_bonds_gained_by_the_rest": {"Ag–Cl": 1}, "its_ligands": "It had 1 of its 1 ligand already.", "atoms_tried": 12, "largest_move_of_the_rest_Å": 1.37}], "from_the_starting_surface": [{"leaves_as": "Ag(g)", "its_unpaired_electrons_in_r²SCAN+rVV10": 1, "energy_eV": {"r²SCAN+rVV10": 3.88, "RPBE": 2.57, "rev-vdW-DF2": 3.41}, "methods_on_the_sign": "they agree", "bonds_cut": {"Ag–Ag": 9}, "atoms_tried": 1, "largest_move_of_the_rest_Å": 0.06}]}, "the_modified_layer": {"about": "All in r²SCAN+rVV10, as means over each group. For the surface's own atoms, two numbers are the values before and after the modification. Bonds are judged by distance. A back bond joins two of the starting surface's atoms, other than H and terminal groups, and counts as broken once it's 25% longer or another atom has gone into it. ICOHP (more negative for a stronger covalent bond, and not a bond energy) and the bond order ICOBI come from our DFT code's own, still provisional projection, and compare only between bonds of the same elements. Bader's charges are left out where their basins are in doubt. Löwdin's depend on the projection, and show only trends.", "added_atoms": [{"atoms": "3 Cl, bonded to 4 Ag, with at least one of those over 0.6 Å above it", "height_over_those_Å": 0.8, "Bader_charge_e": -0.56, "Löwdin_charge_e": -0.54, "Cl–Ag": {"length_Å": 2.718, "range_Å": [2.53, 2.89], "ICOHP_eV": -0.76, "ICOBI": 0.12}}, {"atoms": "2 Cl, bonded to 6 Ag, with at least one of those over 0.6 Å above it", "height_over_those_Å": 0.06, "Bader_charge_e": -0.57, "Löwdin_charge_e": -0.54, "Cl–Ag": {"length_Å": 2.821, "range_Å": [2.63, 3.07], "ICOHP_eV": -0.49, "ICOBI": 0.07}}, {"atoms": "2 Cl, bonded to 3 Ag, with at least one of those over 0.6 Å above it", "height_over_those_Å": 1.18, "Bader_charge_e": -0.54, "Löwdin_charge_e": -0.52, "Cl–Ag": {"length_Å": 2.605, "range_Å": [2.45, 2.81], "ICOHP_eV": -1.06, "ICOBI": 0.17}}, {"atoms": "2 Cl, bonded to 3 Ag", "height_over_those_Å": 1.33, "Bader_charge_e": -0.52, "Löwdin_charge_e": -0.49, "Cl–Ag": {"length_Å": 2.543, "range_Å": [2.46, 2.68], "ICOHP_eV": -1.27, "ICOBI": 0.23}}], "lowest_and_highest_added_atom_over_the_starting_top_Å": [-0.34, 4.33], "mean_distance_to_the_nearest_like_added_atom_Å": {"Cl": 3.45}, "the_surface's_atoms": [{"atoms": "3 Ag, bonded to 1 Cl of the added atoms", "rise_Å": -0.03, "Bader_charge_e": [0.02, 0.1], "change_of_Löwdin_charge_e": 0.07, "back_bonds_an_atom": {"before": 12.0, "kept": 10.3, "broken": 1.7}, "kept_back_bonds": {"to": "Ag", "length_Å": [2.88, 2.892], "ICOHP_eV": [-0.6, -0.59], "ICOBI": [0.084, 0.086]}}, {"atoms": "7 Ag, bonded to 2 Cl of the added atoms", "rise_Å": 0.07, "Bader_charge_e": [-0.02, 0.29], "change_of_Löwdin_charge_e": 0.3, "back_bonds_an_atom": {"before": 9.0, "kept": 5.7, "broken": 3.3, "new": {"Ag": 2.3}}, "kept_back_bonds": {"to": "Ag", "length_Å": [2.881, 2.9], "ICOHP_eV": [-0.62, -0.57], "ICOBI": [0.099, 0.091]}}, {"atoms": "2 Ag, bonded to 3 Cl of the added atoms", "rise_Å": -0.03, "Bader_charge_e": [-0.02, 0.32], "change_of_Löwdin_charge_e": 0.32, "back_bonds_an_atom": {"before": 9.0, "kept": 5.0, "broken": 4.0, "new": {"Ag": 2.5}}, "kept_back_bonds": {"to": "Ag", "length_Å": [2.881, 2.965], "ICOHP_eV": [-0.61, -0.55], "ICOBI": [0.097, 0.087]}}, {"atoms": "2 lifted Ag, bonded to 4 Cl of the added atoms", "rise_Å": 3.21, "Bader_charge_e": [-0.02, 0.57], "change_of_Löwdin_charge_e": 0.51, "back_bonds_an_atom": {"before": 9.0, "kept": 2.5, "broken": 6.5}, "kept_back_bonds": {"to": "Ag", "length_Å": [2.883, 3.221], "ICOHP_eV": [-0.67, -0.21], "ICOBI": [0.11, 0.034]}}, {"atoms": "1 lifted Ag, bonded to 5 Cl of the added atoms", "rise_Å": 2.48, "Bader_charge_e": [-0.02, 0.62], "change_of_Löwdin_charge_e": 0.54, "back_bonds_an_atom": {"before": 9.0, "kept": 1.0, "broken": 8.0}, "kept_back_bonds": {"to": "Ag", "length_Å": [2.883, 3.071], "ICOHP_eV": [-0.66, -0.24], "ICOBI": [0.108, 0.034]}}], "broken_back_bonds_in_the_cell": 35}, "levels_eV": {"work_function_before_and_after": {"r²SCAN+rVV10": [4.5, 5.69], "RPBE": [4.26, 5.43], "rev-vdW-DF2": [4.74, 5.77]}, "its_change": {"r²SCAN+rVV10": 1.19, "RPBE": 1.17, "rev-vdW-DF2": 1.03}}, "other_structures": {"others_that_r²SCAN+rVV10_relaxed_to_within_0.01_to_0.2_eV_a_cell": 4, "some_with_other_sites_or_bonds (which needn't be the next lowest)": [{"r²SCAN+rVV10_energy_above_this_one_eV_a_cell": 0.08, "added_atoms": "3 Cl bonded to 3 Ag, with at least one of those over 0.6 Å above it; 2 Cl bonded to 4 Ag, with at least one of those over 0.6 Å above it; 1 Cl bonded to 3 Ag; 1 Cl bonded to 4 Ag; 1 Cl bonded to 5 Ag; 1 Cl bonded to 5 Ag, with at least one of those over 0.6 Å above it. Broken bonds of the surface's own: 19."}, {"r²SCAN+rVV10_energy_above_this_one_eV_a_cell": 3.41, "added_atoms": "3 Cl bonded to 1 Ag; 3 Cl bonded to 3 Ag, in an fcc hollow; 3 Cl bonded to 3 Ag, in an hcp hollow. Broken bonds of the surface's own: 0."}]}, "structure": {"about": "Relaxed in r²SCAN+rVV10, in Cartesian Å, and without its 36 deepest atoms.", "cell": [[9.985, 0.0, 0.0], [-4.993, 8.648, 0.0], [0.0, 0.0, 29.0]], "added": ["Cl 1.87 1.09 15.73", "Cl 2.70 5.46 13.69", "Cl 6.14 2.08 13.65", "Cl -0.34 7.41 13.59", "Cl 6.26 5.49 13.57", "Cl -0.57 3.81 13.43", "Cl 9.38 0.01 12.52", "Cl 2.60 1.83 12.14", "Cl -2.64 7.43 11.06"], "others": ["Ag 4.06 1.26 14.64", "Ag 1.84 3.29 14.56", "Ag -3.16 7.94 13.88", "Ag 0.02 5.68 11.55", "Ag 7.50 4.27 11.54", "Ag 2.45 7.19 11.49", "Ag 7.44 1.40 11.43", "Ag 4.96 5.82 11.43", "Ag 5.01 2.92 11.42", "Ag 4.96 0.01 11.40", "Ag 2.52 4.35 11.37", "Ag 0.08 2.54 11.33", "Ag 0.84 7.17 9.13", "Ag 8.31 2.87 9.12", "Ag 0.81 4.29 9.11", "Ag 5.82 4.30 9.11", "Ag 3.32 8.64 9.10", "Ag -1.64 5.70 9.08", "Ag 5.83 1.42 9.08", "Ag 3.33 5.75 9.08", "Ag 3.32 2.88 9.05", "Ag 5.75 7.19 8.98", "Ag 3.36 0.04 8.98", "Ag 0.82 1.42 8.95"]}, "run_times": ["r²SCAN+rVV10 relaxation of the starting surface in our DFT code, with other functionals' single points (60 atoms): 1,035 s on 16 vCPUs (AMD EPYC).", "r²SCAN+rVV10 relaxations of a gas in our DFT code, with other functionals' single points, 6 runs (1 to 2 atoms): 29 to 343 s each on 8 vCPUs (AMD EPYC).", "relaxations with the treatment undone, on the learned potential PET-MAD-S (1.6): 62 s on 32 vCPUs (AMD EPYC 9755).", "r²SCAN+rVV10 relaxations of the surfaces that products leave behind, in our DFT code, with other functionals' single points, 2 runs (59 to 67 atoms): 558 to 2,394 s each on 32 vCPUs (AMD EPYC).", "basin hopping on the learned potentials PET-MAD-XS and PET-MAD-S (1.6), 2 runs (69 atoms): 929 to 1,099 s each on 16 vCPUs (AMD EPYC, Intel Xeon).", "random changes to structures, with no calculation, 2 runs: 4 to 8 s each on 4 vCPUs (AMD EPYC).", "relaxations with a learned potential, and not DFT, 7 runs (69 atoms): 1 to 36 s each on one shared H100.", "r²SCAN+rVV10 relaxations of a coverage's candidates in our DFT code, with other functionals' single points (69 atoms): 3,744 s on 32 vCPUs (AMD EPYC)."]}